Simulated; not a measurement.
{"formula": "NaInSnF6", "space_group": "P4_2nm", "property": "band gap", "method": {"name": "HSE06, without phonons or spin–orbit coupling, but for the values that name the coupling", "program": "dft"}, "notes": ["HSE06's band edges were sought on its k-mesh, at points where the ground state's bands lie at or near their edges, and where its own levels pointed to a narrower gap. So a place that symmetry doesn't fix is usually taken from those bands, and is only rough.", "The change that spin–orbit coupling makes to the gap is from HSE06 made self-consistent with it.", "Coordinates of k are in the reciprocal axes of the conventional cell."], "structure": {"cell": {"a": 5.143, "c": 10.865}, "sites": [["Na", "2a", 0, 0, 0], ["In", "2a", 0, 0, 0.3331], ["Sn", "2a", 0, 0, 0.6734], ["F", "4c", 0.1823, 0.1823, 0.1844], ["F", "4c", 0.1986, 0.1986, 0.4665], ["F", "4c", 0.2053, 0.2053, 0.8265]], "relaxed_in": "r²SCAN", "starting_structure": "a calculated one from the Alexandria database"}, "values": {"band_gap_eV": 4.83, "gap_type": "indirect", "valence_top_at": "near k = (0.31, 0.29, 0.08)", "conduction_bottom_at": "R", "least_direct_gap_eV": 4.88, "least_direct_gap_at": "R", "band_gap_with_spin_orbit_eV": 4.81, "least_direct_gap_with_spin_orbit_eV": 4.86}, "ground_state": {"method": "r²SCAN", "program": "dft", "energy_above_hull_meV_per_atom": 52, "band_gap_eV": 3.98, "band_gap_with_spin_orbit_eV": 3.96, "magnetic_order": "none"}, "notes_on_the_results": {"on_the_method": {"known_error": "In our tests on ten ionic halides to which it gave 4 to 6 eV, HSE06 was 1.1 to 2.6 eV narrower than the measured band gap."}}, "run_times": {"this_property": ["HSE06 single point with band energies, 2 runs (18 atoms, 16 k-points): 27 s (bands at 4 k-points) and 31 s (bands at 3 k-points) on 16 vCPUs (Intel Xeon).", "HSE06+SOC single point with band energies (18 atoms, 16 k-points, bands at 3 k-points): 5.6 min on 16 vCPUs (Intel Xeon).", "Together these used 1.8 vCPU-hours."]}}